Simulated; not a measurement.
{"series": "recombinative desorption, as the face changes (reaction: H* + H* → H₂(g); crystal: AlN; cover of the other sites: none; at two bonded surface atoms (Al–H and N–H))", "what_changes": "the face", "about": "These values are gathered from the members' own records, and the series may have further members that aren't given here. A pair of members is compared in the methods that have both. The methods disagree on it if two put it in opposite orders, each by more than any stated margin, and it's otherwise too close to tell if one is within that margin. Signs are counted likewise. A percentage is null where the mean size is within the margin. Agreement between methods doesn't show that they're right.", "quantities": [{"quantity": "the barrier from the lowest earlier minimum on the surface to the saddle, in eV", "methods_and_checks": ["Plane-wave PAW DFT on slabs in the DFT code, with no zero-point terms. A learned potential proposed the structures, r²SCAN+rVV10 converged them, and any other method is a single point on those. This sort of step missed our check against measurements. Against 6 measured barriers to the desorption of H₂ from Si, Ge and diamond, and of HCl and HBr from Ge, with zero-point terms added and the lowest of our mechanisms for each, r²SCAN+rVV10 was off by 0.33 eV on average (15% of their mean size), and too high in 4. On the same structures the error was 0.34 eV (15%) in HSE06-D3(BJ), 0.43 eV (19%) in rev-vdW-DF2, 0.49 eV (21%) in RPBE. Of 8 differences over 0.3 eV between those cases, r²SCAN+rVV10 had the right sign in 8, and was off by 0.63 eV (39%) on average. Most of the references rest on desorption peaks with an assumed prefactor, and are uncertain by about 15%. The largest misses, on diamond, are each for one mechanism. RPBE has no dispersion term, so can put a state that dispersion binds, as it does a large adsorbed molecule, far too high. The methods' agreement is therefore also counted without it."], "members": [{"member": "(10-10)", "r²SCAN+rVV10": 1.86, "HSE06-D3(BJ)": 1.94, "rev-vdW-DF2": 1.8, "RPBE": 1.82, "ωB97M-V": 2.07}, {"member": "(11-20)", "r²SCAN+rVV10": 1.5, "HSE06-D3(BJ)": 1.57, "rev-vdW-DF2": 1.48, "RPBE": 1.47, "ωB97M-V": 1.71}], "agreement": {"margin": 0.03, "all methods but RPBE": {"on_each_member's_sign": {"agree": 2, "disagree": 0}, "on_each_pair's_order": {"agree": 1, "disagree": 0}}, "all methods": {"on_each_member's_sign": {"agree": 2, "disagree": 0}, "on_each_pair's_order": {"agree": 1, "disagree": 0}}, "HSE06-D3(BJ) against r²SCAN+rVV10": {"on_each_member's_sign": {"agree": 2, "disagree": 0}, "on_each_pair's_order": {"agree": 1, "disagree": 0}, "mean_difference": 0.075, "mean_absolute_difference_as_percent_of_the_mean_size": 4.5, "mean_absolute_difference_in_changes_between_members_as_percent_of_their_mean_size": 2.8}, "rev-vdW-DF2 against r²SCAN+rVV10": {"on_each_member's_sign": {"agree": 2, "disagree": 0}, "on_each_pair's_order": {"agree": 1, "disagree": 0}, "mean_difference": -0.04, "mean_absolute_difference_as_percent_of_the_mean_size": 2.4, "mean_absolute_difference_in_changes_between_members_as_percent_of_their_mean_size": 11.1}, "ωB97M-V against r²SCAN+rVV10": {"on_each_member's_sign": {"agree": 2, "disagree": 0}, "on_each_pair's_order": {"agree": 1, "disagree": 0}, "mean_difference": 0.21, "mean_absolute_difference_as_percent_of_the_mean_size": 12.5, "mean_absolute_difference_in_changes_between_members_as_percent_of_their_mean_size": 0.0}, "RPBE against r²SCAN+rVV10": {"on_each_member's_sign": {"agree": 2, "disagree": 0}, "on_each_pair's_order": {"agree": 1, "disagree": 0}, "mean_difference": -0.035, "mean_absolute_difference_as_percent_of_the_mean_size": 2.1, "mean_absolute_difference_in_changes_between_members_as_percent_of_their_mean_size": 2.8}}}, {"quantity": "the largest rise on the whole way from the reactants to the products, any desorption included, in eV", "methods_and_checks": ["Plane-wave PAW DFT on slabs in the DFT code, with no zero-point terms. A learned potential proposed the structures, r²SCAN+rVV10 converged them, and any other method is a single point on those. This sort of step missed our check against measurements. Against 6 measured barriers to the desorption of H₂ from Si, Ge and diamond, and of HCl and HBr from Ge, with zero-point terms added and the lowest of our mechanisms for each, r²SCAN+rVV10 was off by 0.33 eV on average (15% of their mean size), and too high in 4. On the same structures the error was 0.34 eV (15%) in HSE06-D3(BJ), 0.43 eV (19%) in rev-vdW-DF2, 0.49 eV (21%) in RPBE. Of 8 differences over 0.3 eV between those cases, r²SCAN+rVV10 had the right sign in 8, and was off by 0.63 eV (39%) on average. Most of the references rest on desorption peaks with an assumed prefactor, and are uncertain by about 15%. The largest misses, on diamond, are each for one mechanism. RPBE has no dispersion term, so can put a state that dispersion binds, as it does a large adsorbed molecule, far too high. The methods' agreement is therefore also counted without it."], "members": [{"member": "(10-10)", "r²SCAN+rVV10": 1.86, "HSE06-D3(BJ)": 1.94, "rev-vdW-DF2": 1.8, "RPBE": 1.82, "ωB97M-V": 2.07}, {"member": "(11-20)", "r²SCAN+rVV10": 1.5, "HSE06-D3(BJ)": 1.57, "rev-vdW-DF2": 1.48, "RPBE": 1.47, "ωB97M-V": 1.71}], "agreement": {"margin": 0.03, "all methods but RPBE": {"on_each_member's_sign": {"agree": 2, "disagree": 0}, "on_each_pair's_order": {"agree": 1, "disagree": 0}}, "all methods": {"on_each_member's_sign": {"agree": 2, "disagree": 0}, "on_each_pair's_order": {"agree": 1, "disagree": 0}}, "HSE06-D3(BJ) against r²SCAN+rVV10": {"on_each_member's_sign": {"agree": 2, "disagree": 0}, "on_each_pair's_order": {"agree": 1, "disagree": 0}, "mean_difference": 0.075, "mean_absolute_difference_as_percent_of_the_mean_size": 4.5, "mean_absolute_difference_in_changes_between_members_as_percent_of_their_mean_size": 2.8}, "rev-vdW-DF2 against r²SCAN+rVV10": {"on_each_member's_sign": {"agree": 2, "disagree": 0}, "on_each_pair's_order": {"agree": 1, "disagree": 0}, "mean_difference": -0.04, "mean_absolute_difference_as_percent_of_the_mean_size": 2.4, "mean_absolute_difference_in_changes_between_members_as_percent_of_their_mean_size": 11.1}, "ωB97M-V against r²SCAN+rVV10": {"on_each_member's_sign": {"agree": 2, "disagree": 0}, "on_each_pair's_order": {"agree": 1, "disagree": 0}, "mean_difference": 0.21, "mean_absolute_difference_as_percent_of_the_mean_size": 12.5, "mean_absolute_difference_in_changes_between_members_as_percent_of_their_mean_size": 0.0}, "RPBE against r²SCAN+rVV10": {"on_each_member's_sign": {"agree": 2, "disagree": 0}, "on_each_pair's_order": {"agree": 1, "disagree": 0}, "mean_difference": -0.035, "mean_absolute_difference_as_percent_of_the_mean_size": 2.1, "mean_absolute_difference_in_changes_between_members_as_percent_of_their_mean_size": 2.8}}}, {"quantity": "the reaction energy, in eV", "methods_and_checks": ["Plane-wave PAW DFT on slabs in the DFT code, with no zero-point terms. A learned potential proposed the structures, r²SCAN+rVV10 converged them, and any other method is a single point on those. This sort of step missed our check against measurements. Against 6 measured barriers to the desorption of H₂ from Si, Ge and diamond, and of HCl and HBr from Ge, with zero-point terms added and the lowest of our mechanisms for each, r²SCAN+rVV10 was off by 0.33 eV on average (15% of their mean size), and too high in 4. On the same structures the error was 0.34 eV (15%) in HSE06-D3(BJ), 0.43 eV (19%) in rev-vdW-DF2, 0.49 eV (21%) in RPBE. Of 8 differences over 0.3 eV between those cases, r²SCAN+rVV10 had the right sign in 8, and was off by 0.63 eV (39%) on average. Most of the references rest on desorption peaks with an assumed prefactor, and are uncertain by about 15%. The largest misses, on diamond, are each for one mechanism. RPBE has no dispersion term, so can put a state that dispersion binds, as it does a large adsorbed molecule, far too high. The methods' agreement is therefore also counted without it."], "members": [{"member": "(10-10)", "r²SCAN+rVV10": 1.71, "HSE06-D3(BJ)": 1.82, "rev-vdW-DF2": 1.56, "RPBE": 1.41, "ωB97M-V": 1.76}, {"member": "(11-20)", "r²SCAN+rVV10": 0.89, "HSE06-D3(BJ)": 0.99, "rev-vdW-DF2": 0.79, "RPBE": 0.6, "ωB97M-V": 0.93}], "agreement": {"margin": 0.03, "all methods but RPBE": {"on_each_member's_sign": {"agree": 2, "disagree": 0}, "on_each_pair's_order": {"agree": 1, "disagree": 0}}, "all methods": {"on_each_member's_sign": {"agree": 2, "disagree": 0}, "on_each_pair's_order": {"agree": 1, "disagree": 0}}, "HSE06-D3(BJ) against r²SCAN+rVV10": {"on_each_member's_sign": {"agree": 2, "disagree": 0}, "on_each_pair's_order": {"agree": 1, "disagree": 0}, "mean_difference": 0.105, "mean_absolute_difference_as_percent_of_the_mean_size": 8.1, "mean_absolute_difference_in_changes_between_members_as_percent_of_their_mean_size": 1.2}, "rev-vdW-DF2 against r²SCAN+rVV10": {"on_each_member's_sign": {"agree": 2, "disagree": 0}, "on_each_pair's_order": {"agree": 1, "disagree": 0}, "mean_difference": -0.125, "mean_absolute_difference_as_percent_of_the_mean_size": 9.6, "mean_absolute_difference_in_changes_between_members_as_percent_of_their_mean_size": 6.1}, "ωB97M-V against r²SCAN+rVV10": {"on_each_member's_sign": {"agree": 2, "disagree": 0}, "on_each_pair's_order": {"agree": 1, "disagree": 0}, "mean_difference": 0.045, "mean_absolute_difference_as_percent_of_the_mean_size": 3.5, "mean_absolute_difference_in_changes_between_members_as_percent_of_their_mean_size": 1.2}, "RPBE against r²SCAN+rVV10": {"on_each_member's_sign": {"agree": 2, "disagree": 0}, "on_each_pair's_order": {"agree": 1, "disagree": 0}, "mean_difference": -0.295, "mean_absolute_difference_as_percent_of_the_mean_size": 22.7, "mean_absolute_difference_in_changes_between_members_as_percent_of_their_mean_size": 1.2}}}]}